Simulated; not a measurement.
{"formula": "K2UF6", "space_group": "P-62m", "property": "dielectric response", "method": {"name": "r²SCAN+U (U = 1 eV on uranium) finite displacements for the vibrations and the Born charges, by forces and Berry phases, and HSE06 perturbation theory for the electronic permittivity, at 0 K, in its magnetic order", "program": "dft", "known_error": "In our tests of this method on magnetic insulators in which HSE06 gave a value, most of them with a U, the electronic permittivity was typically 5% from the measured one (12 crystals, whose mean errors reached 10%), and the static one typically 7% (15, many measured at room temperature, whose mean errors reached 21%)."}, "notes": ["Perturbation theory here doesn't take r²SCAN with spin, so the electronic permittivity is HSE06's, on the same structure.", "The indices and the reflectance, at normal incidence, hold well below the gap and above the vibrations, and the polarisability is by Clausius and Mossotti's relation. A single permittivity is a mean over directions, and the single index and the reflectance follow from the mean electronic permittivity. The principal indices are listed lowest first, and the birefringence is their spread.", "Tensors have x along a and y in the plane of a and b, and a Born tensor is that of the atom at its site's listed position, with a row for each direction of the field. An element's sites are numbered in the structure's order.", "The listed frequencies are harmonic, at Γ and transverse, with each degenerate set given once. Stability away from Γ wasn't calculated.", "The static permittivity is for a cell that keeps its shape, so it leaves out any part from a piezoelectric strain.", "The values leave out spin–orbit coupling.", "The remaining notes are on the crystal's structure and ground state.", "The ground state's moments on uranium are the spins alone, without the orbital moments that spin–orbit coupling brings. The real moments on uranium, and their order, may be quite different, or they may vanish.", "In our tests on UO₂, CeO₂ and CeF₃, the gap in r²SCAN+U was about 1 to 3 eV too narrow (against the measured gaps in Chen and Kaltsoyannis, J. Phys. Chem. C 126, 11426, 2022; Lukens et al., Chemical Science, 2023; and Itoh et al., Journal of Luminescence, 2009).", "With spin–orbit coupling a gap in r²SCAN+U is usually too narrow, so it needn't be nearer the real one than the gap without.", "r²SCAN+U can choose the wrong magnetic order, or give one to a crystal that really has none."], "values": {"static_permittivity": 8.45, "electronic_permittivity": 2.28, "ionic_permittivity": 6.16, "refractive_index": 1.51, "principal_refractive_indices": [1.493, 1.493, 1.548], "birefringence": 0.054, "reflectance_below_the_gap": 0.041, "electronic_polarisability_Å3_per_formula_unit": 9.87, "static_permittivity_tensor": [[5.75, 0, 0], [0, 5.75, 0], [0, 0, 13.8]], "electronic_permittivity_tensor": [[2.23, 0, 0], [0, 2.23, 0], [0, 0, 2.39]], "born_charges_e": [{"site": "K", "mean": 1.23, "tensor": [[1.3, 0.05, 0], [-0.05, 1.3, 0], [0, 0, 1.07]]}, {"site": "U", "mean": 4.94, "tensor": [[4.32, 0, 0], [0, 4.32, 0], [0, 0, 6.18]]}, {"site": "F1", "mean": -1.27, "tensor": [[-1.25, 0, 0], [0, -0.69, 0], [0, 0, -1.87]]}, {"site": "F2", "mean": -1.19, "tensor": [[-1.91, 0, 0], [0, -0.77, 0], [0, 0, -0.9]]}], "infrared_active_frequencies_cm-1": [84, 157, 158, 162, 189, 286, 288, 328, 341], "permittivity_that_each_adds": [0.09, 0.06, 3.49, 0.81, 0.11, 0.23, 0.81, 0.09, 0.46], "other_optical_frequencies_cm-1": [75, 135, 191, 275, 276, 350, 455], "highest_polar_longitudinal_frequency_cm-1": 446}, "measured": ["Measured on K2UF6 (phase not stated): refractive index 1.512 (at 589 nm, greatest principal value).", "Measured on K2UF6 (phase not stated): refractive index 1.484 (at 589 nm, middle principal value)."], "structure": {"cell": {"a": 6.548, "c": 3.713}, "sites": [["K", "2c", "1/3", "2/3", 0], ["U", "1b", 0, 0, 0.5], ["F", "3f", 0.2272, 0, 0], ["F", "3g", 0.6536, 0, 0.5]], "relaxed_in": "r²SCAN+U (U = 1 eV on uranium)", "starting_structure": "a measured one from the Crystallography Open Database"}, "ground_state": {"method": "r²SCAN+U", "program": "dft", "energy_above_hull_meV_per_atom": 0, "magnetic_order": "antiferromagnetic"}, "notes_on_the_results": {"notes": ["Of the 6.16 that the ions add to the mean permittivity, 3.49 comes from the vibration at 158 cm⁻¹ (kinetic energy 74% F and 21% U), 0.81 from that at 162 cm⁻¹ (81% K and 14% U) and 0.81 from that at 288 cm⁻¹ (82% F and 17% U). The polar vibrations' mean frequency, weighted by what each adds and taken over inverse squares, is 177 cm⁻¹. That leaves out those under 157 cm⁻¹, which together add only 0.09.", "The lowest optical vibration's kinetic energy is 100% K, and the highest one's 100% F.", "For comparison, the crystal was relaxed again and calculated wholly in PBEsol, with a U of 4 eV on uranium. Its volume there is 0.1% smaller. Its gap on the k-mesh is then 3.60 eV. That gives a mean electronic permittivity of 2.44 and a static one of 9.06, with the lowest vibration at 64 cm⁻¹. That relaxation, and any run in PBEsol with phonons or Berry phases, count in this record's times, but not in its values."]}, "run_times": {"this_property": ["r²SCAN+U finite-difference Γ-point phonons with their ground state (18 atoms, 4×4×4 k-mesh, spin-polarised): 16 min on 16 vCPUs (Intel Xeon).", "r²SCAN+U single point with Berry-phase polarisation, 2 runs (18 atoms, 100 k-points, spin-polarised): 1.8 to 2.6 min each on 4 vCPUs (Intel Xeon).", "r²SCAN+U single point with Berry-phase polarisation, 10 runs (18 atoms, 100 k-points, spin-polarised): 56 s to 2.7 min each on 16 vCPUs, summing to 18 min.", "HSE06 single point (18 atoms, 3×3×3 k-mesh, spin-polarised): 1.8 min on 16 vCPUs (Intel Xeon).", "HSE06 DFPT permittivity and Born charges with their ground state (18 atoms, 3×3×3 k-mesh, spin-polarised): 6.8 min on 32 vCPUs (Intel Xeon).", "PBEsol+U single point, 5 runs (18 atoms, spin-polarised): from 7 s (3×3×3 k-mesh, light settings) to 22 s (180 k-points) on 4 vCPUs (AMD EPYC), summing to 63 s.", "PBEsol+U search for the lowest filling of the orbitals, 2 runs (18 atoms, 18 k-points, spin-polarised, light settings): 7 to 28 s each on 4 vCPUs (AMD EPYC).", "PBEsol+U relaxation (18 atoms, 48 k-points, spin-polarised, 5 steps): 45 s on 4 vCPUs (AMD EPYC).", "PBEsol+U single point with band energies, 2 runs (18 atoms, 180 k-points, spin-polarised): 16 s (bands at 29 k-points) and 22 s (bands at 53 k-points) on 16 vCPUs (AMD EPYC).", "PBEsol+U DFPT Γ-point phonons, permittivity and Born charges with their ground state (18 atoms, 48 k-points, spin-polarised): 17 min on 16 vCPUs (Intel Xeon).", "Together these used 18 vCPU-hours."]}}